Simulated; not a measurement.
{"formula": "Sb2TeS2", "space_group": "R-3m", "property": "relaxed structure and formation energy", "method": {"name": "r²SCAN+rVV10", "program": "our DFT code", "known_error": "On layered crystals in our tests, it missed measured formation enthalpies by 0.08 eV per atom and volumes by 1.9% on average. Its competing phases and elements may have used one too. Put on one zero, their energies agreed within 0.13 meV per atom in nine of ten, but about one magnetic run in fifty ended in another state."}, "notes": ["The values with spin–orbit coupling rest on a further run, with no atom moved. All the others leave it out. In our tests on six compounds, our DFT code and VASP differed by 0.01 eV per atom on average in the coupling's effect on the formation energy.", "The hull is built from a list of measured and predicted phases of these elements, in the same method. Most of those were relaxed by a learned potential and then loosely by DFT, which in a few left the potential's cell as it was.", "The formation energy is relative to rhombohedral Sb, trigonal Te and orthorhombic S₈.", "Without spin–orbit coupling, a narrow gap in r²SCAN+rVV10 of a compound of Sb, Te, Hg or Tl can be too wide as well as too narrow.", "With spin–orbit coupling a gap in r²SCAN+rVV10 is usually too narrow, so it needn't be nearer the real one than the gap without."], "values": {"formation_energy_eV_per_atom": -0.147, "energy_above_hull_meV_per_atom": 109, "cohesive_energy_eV_per_atom": 3.0, "band_gap_eV": 0.9, "gap_is_direct": false, "least_direct_gap_eV": 0.97, "density_g_per_cm3": 5.36, "volume_Å3_per_atom": 26.98, "magnetic_order": "none", "formation_energy_with_spin_orbit_eV_per_atom": -0.134, "band_gap_with_spin_orbit_eV": 0.79, "least_direct_gap_with_spin_orbit_eV": 0.86, "dimensions_of_bonding": 2, "is_polar": false, "nearest_neighbours_Å": {"Sb–S": 2.69, "Sb–Te": 3.13}, "neighbours": {"Sb": "3 S at 2.69 Å and 3 Te at 3.13 Å [SbS₃Te₃ octahedron, angles 80 to 97°]", "Te": "6 Sb at 3.13 Å", "S": "3 Sb at 2.69 Å"}, "lowest_mixture_of_other_formulas": [{"formula": "Sb2S3", "space_group": "Pnma", "share_of_atoms": 0.667, "formation_energy_eV_per_atom": -0.319, "structure_is_from": "the Materials Project"}, {"formula": "Sb2Te3", "space_group": "R-3m", "share_of_atoms": 0.333, "formation_energy_eV_per_atom": -0.128, "structure_is_from": "the Materials Project"}], "energy_above_that_mixture_meV_per_atom": 109}, "structure": {"cell": {"a": 4.026, "c": 28.829}, "sites": [["Sb", "6c", 0, 0, 0.4063], ["Te", "3a", 0, 0, 0], ["S", "6c", 0, 0, 0.2137]], "relaxed_in": "r²SCAN+rVV10", "before_relaxation": {"source": "a calculated one from the Alexandria database", "space_group": "R-3m", "cell": {"a": 4.064, "c": 31.524}, "sites": [["Sb", "6c", 0, 0, 0.4006], ["Te", "3a", 0, 0, 0], ["S", "6c", 0, 0, 0.2234]]}}, "notes_on_the_results": {"notes": ["DFT reaches this structure both by itself and after a learned potential has taken the relaxation's first steps. No distortion of lower symmetry was looked for, except any that an order of spins or orbitals brings, so the crystal may be unstable against one.", "Through its 3 Te and 3 S, Sb shares edges with 9 Sb, and corners with 3 Sb (Sb–Te–Sb 180°).", "The strongest bonds, judged by their lengths, form layers, and the shortest contact between those is S–S at 3.57 Å.", "Another structure of this formula, one built by analogy with a form of Sb₂TeSe₂, in space group R3m, lies 65 meV per atom below the crystal. That structure has a formation energy of −0.212 eV per atom and 26.8 Å³ per atom, and is listed with 5 atoms in its primitive cell. On its own mesh of k-points, that structure's gap is 0.9 eV in r²SCAN+rVV10 (a full calculation, which looks between those k-points, may find it up to 1 eV narrower, or closed).", "No moments survive from a start with parallel spins.", "The band gap is indirect, from a point near k = (0.25, 0, 1) to a point near k = (0, 0.13, 1.21). At their nearest, the two edges' k-points lie 0.28 Å⁻¹ apart. The least direct gap lies at a point near k = (0, 0.13, 1.25). Here k is in the reciprocal axes of the conventional cell."]}, "run_times": {"relaxation_and_ground_state": ["The learned potential PET-MAD, first guess at the structure, which DFT may not use (5 atoms): 15 s on 4 vCPUs (AMD EPYC).", "Our DFT code, r²SCAN+rVV10 single point, 3 runs (5 atoms): from 5 s (64 k-points) to 9 s (100 k-points, spin-polarised) on 4 vCPUs (AMD EPYC), summing to 22 s.", "Our DFT code, r²SCAN+rVV10 relaxation, 4 runs (5 atoms): from 8 s (64 k-points, 4 steps) to 13 s (100 k-points, 7 steps) on 4 vCPUs (AMD EPYC), summing to 41 s.", "Our DFT code, r²SCAN+rVV10 relaxation (5 atoms, 392 k-points, 5 steps): 8 s on 16 vCPUs (AMD EPYC).", "Our DFT code, r²SCAN+rVV10 single point with band energies, 4 runs (5 atoms, 100 k-points): from 7 s (bands at 30 k-points) to 8 s (bands at 11 k-points) on 4 vCPUs (AMD EPYC), summing to 31 s.", "Our DFT code, r²SCAN+rVV10+SOC single point with band energies (5 atoms, 64 k-points, bands at 10 k-points): 8 s on 4 vCPUs (AMD EPYC).", "Our DFT code, r²SCAN+rVV10+SOC single point with band energies (5 atoms, 64 k-points, with a search for the band edges over many further k-points): 8 s on 16 vCPUs (AMD EPYC).", "Together these used 12 vCPU-minutes."]}}